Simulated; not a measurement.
{"material": "amorphous Ti₅₉La₄₁ oxide", "nominal_atomic_percent": {"La": 14.67, "O": 64.22, "Ti": 21.11}, "how_its_cells_were_made": "The learned potential PET-MAD-S 1.6 cooled 6 melts of about 100 atoms (starting temperature 3500 to 4100 K) at 76 to 91 K/ps, with its pressure corrected to DFT's, to 45% of their starting temperature, and then to 300 K in a few ps. VASP, in r²SCAN+rVV10 without spin, then relaxed each glass's atoms and volume at 0 K. Springs kept the hot anions from pairing. So fast a quench leaves more disorder than a real glass has, and the composition may really crystallise or unmix.", "cell": "Number 1 of 6. One cell's values scatter about the glass's.", "atoms_in_the_cell": {"La": 14, "O": 63, "Ti": 21}, "structure": {"method": "A learned potential's quench, last relaxed in r²SCAN+rVV10 by our DFT code.", "cubic_cell_side_angstrom": 10.94, "positions_angstrom": {"La": [[0.08, 4.97, 0.53], [7.84, 4.1, 6.09], [9.4, 10.42, 9.39], [4.09, 1.73, 0.4], [5.79, 0.05, 3.44], [2.38, 6.42, 3.73], [2.08, 10.41, 8.58], [3.35, 6.42, 10.02], [7.84, 8.74, 6.46], [1.01, 10.2, 3.77], [6.01, 1.11, 7.73], [6.44, 6.79, 3.82], [7.36, 7.11, 10.54], [10.79, 1.73, 6.28]], "O": [[4.16, 1.74, 3.84], [2.17, 1.35, 10.19], [8.02, 10.3, 2.96], [4.28, 7.06, 5.34], [0.55, 10.23, 10.94], [3.47, 10.08, 4.52], [6.37, 2.05, 5.36], [3.16, 4.09, 4.34], [5.83, 5.79, 8.78], [5.99, 3.12, 0.69], [4.44, 3.18, 9.14], [3.93, 2.24, 6.43], [4.83, 10.56, 1.39], [1.99, 4.25, 10.13], [4.32, 10.68, 6.79], [8.44, 9.31, 0.29], [1.68, 0.1, 6.35], [10.6, 8.65, 2.03], [10.48, 0.69, 2.22], [8.85, 2.39, 7.46], [1.82, 3.34, 7.53], [2.72, 8.83, 10.44], [4.57, 10.89, 9.62], [0.23, 1.13, 8.56], [5.91, 4.23, 3.52], [1.67, 1.62, 4.51], [7.59, 1.73, 2.33], [5.27, 8.08, 10.52], [10.94, 5.95, 3.29], [1.6, 6.72, 0.75], [7.75, 10.64, 7.75], [10.56, 4.17, 5.95], [9.78, 6.56, 10.3], [5.17, 5.4, 0.22], [2.27, 8.8, 2.3], [9.86, 0.07, 4.8], [8.66, 5.18, 8.1], [0.12, 9.07, 7.93], [8.72, 5.41, 4.3], [1.54, 6.02, 5.89], [0.66, 6.43, 8.22], [8.71, 8.11, 4.17], [5.36, 8.19, 7.38], [5.17, 4.39, 6.35], [0.65, 8.16, 4.89], [9.82, 7.07, 6.44], [7.81, 4.45, 10.5], [9.13, 3.98, 1.88], [9.3, 2.62, 4.28], [8.46, 1.94, 10.38], [3.45, 5.59, 7.78], [8.46, 8.05, 8.61], [0.77, 3.64, 2.83], [5.96, 9.1, 4.89], [4.44, 6.25, 2.56], [6.85, 6.39, 6.12], [0.11, 2.52, 0.15], [2.2, 1.18, 1.92], [2.61, 8.5, 6.98], [7.63, 7.39, 1.9], [10.57, 3.91, 9.0], [3.42, 3.64, 1.74], [6.85, 3.27, 8.43]], "Ti": [[0.82, 4.9, 7.05], [9.11, 0.92, 3.35], [7.86, 2.85, 0.94], [8.75, 8.87, 2.02], [3.17, 0.71, 5.55], [4.97, 3.16, 4.82], [8.77, 3.33, 9.0], [0.93, 7.85, 6.8], [1.24, 8.52, 0.93], [9.98, 6.96, 4.58], [9.67, 6.64, 8.49], [5.21, 6.38, 6.97], [0.83, 0.98, 0.77], [4.9, 4.63, 1.91], [4.41, 9.55, 10.84], [2.33, 2.82, 3.28], [6.06, 4.26, 9.78], [3.73, 3.79, 7.56], [1.12, 2.78, 9.44], [9.96, 4.19, 3.51], [4.33, 8.91, 5.93]]}}, "density": {"method": "The volume that VASP's r²SCAN+rVV10 gave after the learned potential's quench.", "known_error": "It was 4% from the measured density (root mean square) in 45 oxide glasses and dense films.", "g_per_cm3": 5.02}, "thermal_conductivity": {"method": "Calculated by the harmonic theory of Allen and Feldman, in r²SCAN+rVV10 without spin, by our plane-wave PAW DFT code. That relaxed the cell's atoms again at its volume, to 0.003 eV/Å, and found its force constants by perturbation theory, at 500 eV and Γ. They were interpolated to 4×4×4 wavevectors, with the long-ranged forces of the Born charges. A mode's diffusivity sums its couplings to the others by the heat flux, and we gave that sum's delta function a Gaussian's standard deviation of 1.1 meV, which is four spacings of the lower half of the modes. The modes have Bose–Einstein statistics, and the structure is frozen at every temperature. Anharmonicity, the long free paths of sound waves, any electrons' heat and a film's interfaces are left out.", "known_error": "It usually reads low, and it failed its check on films. For about 55 bulk oxide glasses at room temperature, it gave a median 0.8 of the measured value, and 0.65 to 1.1 for eight in ten. About a quarter of those were measured as diffusivities, which we multiplied by our own heat capacities. For 19 oxide and nitride films the median was 0.8 too, but that range was 0.5 to 1.6, and it predicted the changes between one laboratory's films no better than assuming none. In–Zn and In–Ga–Zn oxides read 0.45 to 0.75, and no oxide of Hf or Zr could be checked. Other temperatures are nearly unchecked, and the cold values can be much lower still, as Si₃N₄'s was at 100 K.", "at_300_k_w_per_m_k": 0.824, "along_x_y_and_z_at_300_k_w_per_m_k": [0.805, 0.863, 0.804], "by_temperature_w_per_m_k": {"100 K": 0.386, "150 K": 0.551, "200 K": 0.674, "250 K": 0.761, "300 K": 0.824, "400 K": 0.902, "500 K": 0.945, "600 K": 0.971}}, "dielectric_response": {"method": "Perturbation theory in r²SCAN+rVV10 by our DFT code, on a shifted 2×2×2 mesh, with the ions' part from the harmonic modes at Γ. One soft mode can dominate that part in a cell.", "known_error": "These weren't themselves checked against measurements. In 356 oxide cells both constants were a median 2% above those of a method in VASP, whose static constant erred by about 25% against measured oxides. That one was 1.6 to 1.8 times too high for five of nine films with much La or Zr, and only 0.4 to 0.6 of the four highest measured constants, those of Nb₂O₅, SrTa₂O₆, LaLuO₃ and a bismuth borate.", "electronic_dielectric_constant": 4.69, "static_dielectric_constant": 26.0, "mean_born_charges_e": {"La": 4.37, "O": -2.54, "Ti": 4.7}}, "run_times": ["r²SCAN+rVV10 relaxation, perturbation theory with a field and Allen–Feldman sums in our DFT code (98 atoms): 590 s on 16 vCPUs (AMD EPYC)."]}